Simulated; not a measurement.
{"subject": "Diffusion of one W adatom on Al(111) with Ga in a quarter of its top layer", "series": ["Adatoms on Al(111) with Ga in a quarter of its top layer, in which the adatom changes", "W adatoms on Al(111), with a solute in a quarter of its top layer, in which the solute changes"], "substrate": "The cell has Al₆₀Ga₄ and one adatom, in 11.28 × 11.28 Å at 60°, and is 22.4 Å high. It was cut from the fcc crystal (a = 3.990 Å in r²SCAN+rVV10), with close-packed rows along x, and its lowest 32 atoms are held. The added element's arrangement is a chosen model, p(2×2), and wasn't compared with others, such as mixed, clustered or misfitted ones. The clean slab was relaxed in each semilocal method, also from one random shake, which found nothing lower by over 0.02 eV. No other reconstruction was tried, whatever the real face does.", "method": {"r²SCAN+rVV10": "Plane-wave PAW in the DFT code, with a cutoff of 450 eV (the middle of a smooth one), 3 × 3 k-points centred on Γ, Gaussian smearing of 0.15 eV extrapolated to zero, and a dipole correction. Spin is collinear, with a free moment. Each site and saddle is converged to 0.03 eV/Å on DFT's own forces, and each saddle's DFT curvature along its path is negative or nearly zero, unless a doubt says otherwise. Forces had an SCF tolerance of 1e-6 eV an atom, which is looser than the default. Each energy had the default, and the program's search for lower electronic states.", "PBEsol": "Converged in the same way at its own lattice constant (+0.6%), with a cutoff of 420 eV. Its points began at r²SCAN+rVV10's, and it had no search of its own for other sites or paths.", "RPBE": "Converged in the same way at its own lattice constant (+1.9%), with a cutoff of 420 eV. r²SCAN+rVV10's points didn't give its barriers, so it had a search of its own, from those paths.", "search": "The learned potential PET-MAD-S v1.6.0, corrected to this case's 73 r²SCAN+rVV10 points, proposed the structures. From 9 unlike places it found 8 sites and traced 20 paths between sites, and 6 exchanges with one surface atom, of which DFT followed the lowest if it came within about 0.6 eV of the hops. Every energy here is DFT's, but which sites a saddle joins, and the stability of each point in other directions, rest on that corrected potential.", "left_out": "The energies have no zero-point or thermal part, and no spin–orbit coupling. The cell is neutral, and the surface has no defects but those named."}, "known_errors": ["No measurement on a strained, capped, alloyed or partly covered metal was compared. Against 87 measured barriers on flat faces, mostly of metals, r²SCAN+rVV10's median error is 26% (0.08 eV), more often too high than too low, which misses our mark of 20%. Between cases that share an adatom or a substrate and differ by over 0.1 eV, it has the right order in 169 of 186 pairs, with a mean error of 47% of the mean difference. The measurements have errors too, and those of different laboratories sometimes differ severalfold. On the 67 that all three have, the median errors are 25% in r²SCAN+rVV10, 26% in PBEsol and 19% in RPBE.", "Against 26 measured adsorption energies of metal atoms, nearly all on metals, r²SCAN+rVV10's median error is 26% (0.53 eV; always guessing the measured median gives 15%), and it binds too strongly in 21. That misses our mark of 10%.", "A harder search from other starts, begun on another potential, was made for 24 random cases of this sort. It changed none of 31 barriers by over 0.03 eV, and 2 more had a value in only one of the searches. Rearranged structures are only met by chance, and it met one over 0.1 eV below the usual search's lowest in 1 of those cases. In one its lowest site was 1.6 eV (20%) higher.", "In 15 random cases on flat metals, two more layers with a finer k-mesh and more vacuum changed barriers by a mean of 0.01 eV (2% of their mean size) and at most 0.03 eV, and adsorption energies by a mean of 0.04 eV (1% or less of their mean size) and at most 0.14 eV. In 1 case the larger cell gave no barrier. In one more the two cells' lowest sites were unlike structures, 2.8 eV apart.", "In 11 random cases on flat metals, a wider cell changed barriers by a mean of 0.01 eV (3% of their mean size) and at most 0.07 eV, and adsorption energies by a mean of 0.04 eV (1% of their mean size) and at most 0.11 eV. In one more the two cells' lowest sites were unlike structures, 1.1 eV apart."], "meanings": "An adsorption energy is from the clean slab and the free atom, and is negative where the atom binds. A barrier for hopping is the highest saddle on the lowest route that was found from the adatom's lowest site to a copy of it, less that site's energy. A structure counts as rearranged, and not as a site, if an atom of the slab has left its place, or if the adatom lies over 2 Å below where it would touch the slab from above (by covalent radii). In an exchange the adatom takes a surface atom's place, and that atom becomes the adatom. Its barrier also counts from the lowest site.", "doubts": ["Some of these results are doubtful; see the notes after them."], "energies_eV": {"barrier for hopping, in the easiest direction": {"r²SCAN+rVV10": 0.335, "PBEsol": 0.475}, "barrier for exchange with a surface atom": {"r²SCAN+rVV10": 0.034, "PBEsol": 0.046}, "adsorption energy": {"r²SCAN+rVV10": -3.837, "PBEsol": -5.021}, "energy after an exchange, from the adatom's lowest site": {"r²SCAN+rVV10": -3.664}, "adsorption energy in the rearranged structure": {"r²SCAN+rVV10": -7.409}}, "not_found": ["RPBE has no barrier for hopping in the easiest direction, as it didn't converge on a saddle at the top of the path.", "The barrier for exchange with a surface atom isn't given in RPBE. Its saddle lies 0.25 eV above the lowest site, but it begins at another site, and in RPBE the lowest way to there that was traced takes about 0.46 eV.", "The adsorption energy isn't given in RPBE. Near r²SCAN+rVV10's site it converged to -4.47 eV, in a structure that its search didn't count as a site, and the lowest one that it did count has -4.01 eV."], "agreement_between_methods": ["The barrier for hopping spans 0.140 eV among these 2 methods, or 35% of their mean size.", "The adsorption energy spans 1.184 eV among these 2 methods, or 27% of their mean size.", "Of the easiest hop and exchange, exchange is lower in r²SCAN+rVV10 and PBEsol.", "They agree on the sign of each energy that more than one of them gives."], "routes_in_r²SCAN+rVV10": {"barrier for hopping, in the easiest direction": "Routes of this height span the whole plane. On the corrected potential one of them has 8 moves, of 0.2, 0.6, 1.8, 0.5, 0.6, 1.8, 0.6 and 0.2 Å, and advances by (-2.8, 4.9) Å. A move of under 0.3 Å is the surface's own rearrangement, such as a dimer's flip.", "barrier for exchange with a surface atom": "On the corrected potential the Ga atom that is pushed out ends 1.0 Å from where the adatom was."}, "sites_and_saddles_in_r²SCAN+rVV10": {"lowest site": {"nearest_neighbours_A": "1 Ga at 2.40, 2 Al at 2.46, 2 Al at 2.78, 1 Al at 2.81", "height_over_the_clean_slab's_outermost_atom_A": 1.17, "most_displaced_atom_of_the_slab": "Ga, by 0.82 Å", "adatom's_Hirshfeld_moment_muB": 0.64, "cell's_moment_muB": 0.65, "change_in_the_work_function_eV": -0.12, "atoms_around_the_adatom_A": "W 0.00 0.00 0.00; Ga 1.62 0.94 -1.50; Al -2.26 0.44 -0.87; Al -0.75 -2.18 -0.87; Al 1.98 -1.67 -0.99; Al -0.46 2.55 -0.99; Al -0.41 -0.23 -2.77"}, "saddle of the hop": {"energy_over_the_lowest_site_eV": 0.335, "nearest_neighbours_A": "1 Al at 2.41, 1 Ga at 2.47, 1 Al at 2.58, 1 Al at 2.70", "height_over_the_clean_slab's_outermost_atom_A": 1.56, "most_displaced_atom_of_the_slab": "Ga, by 0.84 Å", "adatom's_Hirshfeld_moment_muB": 1.64, "cell's_moment_muB": 1.59, "change_in_the_work_function_eV": -0.06, "adatom's_rough_share_of_the_motion_along_the_path": 0.31, "atoms_around_the_adatom_A": "W 0.00 0.00 0.00; Al -0.33 1.32 -1.99; Ga 1.29 -1.92 -0.86; Al -1.43 -1.54 -1.49; Al 2.25 0.74 -1.28; Al -2.89 0.88 -1.29; Al 1.21 3.54 -1.60; Al 1.19 0.12 -3.92; Ga -1.63 3.56 -1.47"}, "saddle of the exchange": {"energy_over_the_lowest_site_eV": 0.034, "nearest_neighbours_A": "1 Ga at 2.39, 2 Al at 2.45, 1 Al at 2.72", "height_over_the_clean_slab's_outermost_atom_A": 1.19, "most_displaced_atom_of_the_slab": "Al, by 0.84 Å", "adatom's_Hirshfeld_moment_muB": 1.05, "cell's_moment_muB": 1.15, "change_in_the_work_function_eV": -0.11, "adatom's_rough_share_of_the_motion_along_the_path": 0.04, "atoms_around_the_adatom_A": "W 0.00 0.00 0.00; Ga 1.85 1.07 -1.08; Al -0.43 -2.19 -1.03; Al -2.11 0.72 -1.03; Al -0.13 -0.07 -2.71; Al 2.23 -1.55 -1.02; Al -0.23 2.70 -1.02; Al -3.23 -1.86 -1.20"}, "end of the exchange": {"energy_over_the_lowest_site_eV": -3.664, "nearest_neighbours_A": "1 Ga at 2.49, 2 Al at 2.71, 1 Al at 2.72, 4 Al at 2.75, 2 Al at 2.76", "height_over_the_clean_slab's_outermost_atom_A": -0.19, "most_displaced_atom_of_the_slab": "Ga, by 2.30 Å, with its neighbours 1 W at 2.49 Å", "place": "in the place of the atom that it pushed out", "adatom's_Hirshfeld_moment_muB": 0.24, "cell's_moment_muB": 0.71, "change_in_the_work_function_eV": -0.06, "atoms_around_the_adatom_A": "W 0.00 0.00 0.00; Ga 0.00 -0.45 2.45; Al -1.40 -0.81 -2.18; Al 1.40 -0.81 -2.18; Al 0.00 1.62 -2.18; Al -2.75 0.01 0.12; Al 2.75 0.01 0.12; Al 1.38 2.38 0.12; Al -1.38 2.38 0.12; Al -1.37 -2.39 0.11; Al 1.37 -2.39 0.11; Al -2.85 1.65 -2.20; Al 2.85 1.65 -2.20; Al 0.00 -3.30 -2.20"}, "rearranged structure": {"energy_over_the_lowest_site_eV": -3.572, "nearest_neighbours_A": "1 Al at 2.61, 1 Al at 2.64, 1 Al at 2.65, 1 Ga at 2.66, 1 Al at 2.67, 3 Al at 2.76, 1 Al at 2.77", "height_over_the_clean_slab's_outermost_atom_A": -0.31, "most_displaced_atom_of_the_slab": "Al, by 2.58 Å, with its neighbours 1 Ga at 2.58, 1 W at 2.67, 1 Al at 2.68, 1 Al at 2.72 Å", "adatom's_Hirshfeld_moment_muB": 0.0, "change_in_the_work_function_eV": 0.12, "atoms_around_the_adatom_A": "W 0.00 0.00 0.00; Al -0.02 1.58 -2.08; Al 1.37 -0.87 -2.08; Al -1.43 -0.85 -2.06; Ga 1.33 2.28 0.37; Al -1.33 -2.30 0.30; Al -1.40 2.36 0.24; Al 2.75 -0.05 0.24; Al -2.75 0.01 0.25; Al 1.35 -2.41 0.25; Al 2.81 1.56 -2.07; Al -2.88 1.59 -2.07; Al -0.04 -3.36 -2.05"}}, "in_the_other_searches": {"RPBE": {"lowest site": {"nearest_neighbours_A": "1 Al at 2.46, 2 Al at 2.55, 2 Ga at 2.65", "size_of_the_adatom's_moment_muB": 0.0}}}, "clean_surface": {"work_function_eV": {"r²SCAN+rVV10": 4.16, "PBEsol": 4.11, "RPBE": 3.94}}, "free_atom": {"moment_muB": {"r²SCAN+rVV10": 6.0, "PBEsol": 6.0, "RPBE": 6.0}, "note": "Each is that method's lowest state, while the real atom has 4 unpaired electrons (by ASE's table)."}, "notes_on_the_results": {"doubts": ["RPBE converged on a lower minimum than the one given, which the search's last paths don't include, so it may have missed a lower site.", "The search met a structure in which the atom has gone beneath the surface, or displaced or reacted with its atoms, and which is 3.57 eV lower in r²SCAN+rVV10 and 3.06 eV lower in RPBE. So any barriers are those of a metastable adatom, and the barrier to that structure, which wasn't calculated, may be lower.", "In r²SCAN+rVV10 and RPBE a path between sites that is lower than the hop leads down into a rearranged structure, on the corrected potential. It wasn't counted as a hop, so the atom may well sink or react before it hops, and no rates are given."]}, "run_times": ["r²SCAN+rVV10 relaxation of a bulk metal in the DFT code (1 atoms): 7 s on 8 vCPUs (AMD EPYC).", "r²SCAN+rVV10 relaxation of a clean slab (64 atoms): 85 s on 16 vCPUs (AMD EPYC).", "search for sites and paths on the learned potential PET-MAD-S v1.6.0 (65 atoms): 930 s on 8 vCPUs (Intel Xeon).", "r²SCAN+rVV10 single points that steer the search in the DFT code, 24 runs (65 atoms): 11 to 17 s each on one H100.", "search for sites and paths on the learned potential PET-MAD-S v1.6.0, corrected to the DFT points so far, 11 runs (65 atoms): 716 to 2,177 s each on 8 vCPUs (AMD EPYC, Intel Xeon).", "search for sites and paths on the learned potential PET-MAD-S v1.6.0, corrected to the DFT points so far, 10 runs (65 atoms): 495 to 1,792 s each on 16 vCPUs (AMD EPYC, Intel Xeon).", "r²SCAN+rVV10 points that settle a minimum, and its search for lower states, in the DFT code, 5 runs (65 atoms): 28 to 36 s each on one H100.", "r²SCAN+rVV10 points that settle a saddle, and its search for lower states, in the DFT code, 6 runs (65 atoms): 33 to 44 s each on one H100.", "r²SCAN+rVV10 single point of a clean slab, with the search for lower states, in the DFT code (64 atoms): 14 s on one H100.", "r²SCAN+rVV10 states of a free atom in the DFT code (1 atoms): 31 s on 8 vCPUs (AMD EPYC).", "PBEsol relaxation of a bulk metal in the DFT code (1 atoms): 5 s on 8 vCPUs (AMD EPYC).", "PBEsol relaxation of a clean slab, 2 runs (64 atoms): 8 to 14 s each on one H100.", "PBEsol single point of a clean slab, with the search for lower states, in the DFT code (64 atoms): 12 s on one H100.", "PBEsol states of a free atom in the DFT code (1 atoms): 13 s on 8 vCPUs (AMD EPYC).", "PBEsol points that settle a minimum, and its search for lower states, in the DFT code, 2 runs (65 atoms): 27 to 36 s each on one H100.", "PBEsol points that settle a saddle, and its search for lower states, in the DFT code, 4 runs (65 atoms): 33 to 46 s each on one H100.", "RPBE relaxation of a bulk metal in the DFT code (1 atoms): 6 s on 8 vCPUs (AMD EPYC).", "RPBE relaxation of a clean slab, 2 runs (64 atoms): 10 to 15 s each on one H100.", "RPBE single point of a clean slab, with the search for lower states, in the DFT code (64 atoms): 13 s on one H100.", "RPBE states of a free atom in the DFT code (1 atoms): 13 s on 8 vCPUs (AMD EPYC).", "RPBE points that settle a minimum, and its search for lower states, in the DFT code, 15 runs (65 atoms): 26 to 81 s each on one H100.", "RPBE points that settle a saddle, and its search for lower states, in the DFT code, 16 runs (65 atoms): 28 to 98 s each on one H100.", "RPBE single points that steer the search in the DFT code, 11 runs (65 atoms): 10 to 18 s each on one H100."]}